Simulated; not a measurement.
{"formula": "BaMg6Sn6", "space_group": "Immm", "property": "electric field gradients and quadrupole couplings", "method": {"name": "r²SCAN", "program": "dft", "known_error": "In our tests on 74 crystals, 83 quadrupole couplings of various elements lay typically 10% from the measured ones, and within 25% four times in five, though small ones can be far off."}, "notes": ["The gradients are for atoms at rest. Vzz is the tensor's principal value of largest size. A coupling is the size of eQVzz/h, for the isotope's tabulated quadrupole moment Q (Stone, IAEA, INDC(NDS)-0833, 2021). A site's number counts its element's sites in the structure's order.", "Spin–orbit coupling is left out, which can move the gradients at and beside Sn. In our tests it moved some heavy elements' by next to nothing, and Bi's in Bi₂Se₃ by over half.", "The remaining notes are on the crystal's structure and ground state.", "r²SCAN puts grey tin, the reference for Sn, about 0.1 eV per atom too far below white tin, the metal (against the real difference in Mehl et al., arXiv:2010.07168). So a metal's formation energy can be about 0.1 eV too high for each Sn atom, as our fit to measured intermetallics also finds, with a wide scatter. That changes its energy above the hull only where elemental Sn is a competing phase."], "caution": "Some of these results are doubtful; see the notes after them.", "structure": {"cell": {"a": 6.268, "b": 9.557, "c": 11.165}, "sites": [["Ba", "2a", 0, 0, 0], ["Mg", "4h", 0, 0.2285, 0.5], ["Mg", "8k", 0.25, 0.25, 0.25], ["Sn", "4g", 0, 0.3501, 0], ["Sn", "4i", 0, 0, 0.3178], ["Sn", "4j", 0.5, 0, 0.1571]], "relaxed_in": "r²SCAN", "starting_structure": "a calculated one from the Alexandria database"}, "values": {"sites": {"Ba": {"Vzz_1e21_V_per_m2": -1.97, "asymmetry": 0.41, "isotope": "137Ba", "quadrupole_coupling_size_MHz": 11.3, "highest_NQR_line_MHz": 5.79}, "Mg1": {"Vzz_1e21_V_per_m2": 0.09, "asymmetry": 0.9, "Vzz_axis": "along b", "isotope": "25Mg", "quadrupole_coupling_size_MHz": 0.436, "highest_NQR_line_MHz": 0.117}, "Mg2": {"Vzz_1e21_V_per_m2": 0.41, "asymmetry": 0.98, "isotope": "25Mg", "quadrupole_coupling_size_MHz": 1.96, "highest_NQR_line_MHz": 0.519}, "Sn1": {"Vzz_1e21_V_per_m2": -6.9, "asymmetry": 0.55}, "Sn2": {"Vzz_1e21_V_per_m2": 23.9, "asymmetry": 0.59}, "Sn3": {"Vzz_1e21_V_per_m2": 15.6, "asymmetry": 0.99}}}, "ground_state": {"method": "r²SCAN", "program": "dft", "energy_above_hull_meV_per_atom": 138, "magnetic_order": "none"}, "notes_on_the_results": {"notes": ["At Mg1, a coarser mesh of k-points changes the gradient by 7%.", "At Ba, Sn1, Sn2 and Sn3, a coarser mesh of k-points may change the gradient by up to a quarter, or by 0.04 × 10²¹ V/m² where it is small.", "Where the asymmetry is near 1, Vzz's sign and axis say little."]}, "run_times": {"this_property": ["r²SCAN single point with electric field gradients, 2 runs (13 atoms): 13 s (288 k-points) and 26 s (576 k-points) on 16 vCPUs (Intel Xeon)."]}}